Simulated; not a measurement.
{"formula": "KSbO3", "space_group": "R-3", "property": "spin–orbit splittings at the band edges", "method": {"name": "r²SCAN with spin–orbit coupling", "program": "dft", "known_error": "In our tests on 11 semiconductors with no atom heavier than tellurium, r²SCAN's split-off energies were typically 5% under the measured ones (in Carrier and Wei, arXiv:cond-mat/0403409), while its gaps are usually too narrow, and its spin splittings have had only one test against measurement (Sakano et al., arXiv:1205.3005)."}, "notes": ["The bands, and so the gap, were made self-consistent with spin–orbit coupling, with no atom moved.", "The crystal has an inversion, which with time reversal keeps every level twofold, so no band's spins are split.", "Coordinates of k are in the reciprocal axes of the conventional cell.", "The remaining notes are on the crystal's structure and ground state.", "A real form can lie above another if it is made at high pressure or temperature. DFT can also misrank two forms, as r²SCAN puts rutile above anatase, and hcp Co above bcc.", "The gap in r²SCAN is typically 20 to 30% too narrow, by our tests."], "caution": "The crystal's structure or ground state is in some doubt; see the notes after the results.", "values": {"r²SCAN_gap_without_the_coupling_eV": 3.6, "r²SCAN_gap_with_the_coupling_eV": 3.6, "valence_top_at": "near k = (0.33, −0.21, 0.67)", "conduction_bottom_at": "Γ", "valence_spin_splitting_meV": 0, "valence_spin_splitting_coefficient_α_eV_Å": 0, "conduction_spin_splitting_meV": 0, "conduction_spin_splitting_coefficient_α_eV_Å": 0}, "structure": {"cell": {"a": 5.397, "c": 18.313}, "sites": [["K", "6c", 0, 0, 0.1416], ["Sb", "6c", 0, 0, 0.336], ["O", "18f", 0.0049, 0.4, 0.9379]], "relaxed_in": "r²SCAN", "starting_structure": "a calculated one from the Materials Project"}, "ground_state": {"method": "r²SCAN", "program": "dft", "energy_above_hull_meV_per_atom": 6, "magnetic_order": "none"}, "notes_on_the_results": {"notes": ["Without the coupling, neither edge is a threefold level that lies clear of the other bands, so no split-off energy is given.", "The remaining notes are on the crystal's structure and ground state.", "The crystal lies 6 meV per atom above another structure of this formula, a measured one (COD 1011292) in space group Pn-3."]}, "run_times": {"this_property": ["r²SCAN+SOC single point with band energies (10 atoms, 81 k-points, with a search for the band edges over many further k-points): 11 s on 16 vCPUs (AMD EPYC)."]}}